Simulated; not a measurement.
{"formula": "Y3ScSi2", "space_group": "Immm", "property": "optical response and colour of a metal", "method": {"name": "r²SCAN", "program": "dft", "known_error": "In our tests on 21 metals, its reflectance near 633 nm missed the measured one by 4 percentage points in the median, but by 19 to 28 in copper, TiN and AuAl₂, and in an earlier test by 38 in VN."}, "notes": ["The spectrum is that of independent particles, without local fields or spin–orbit coupling. The free electrons' damping isn't calculated, but taken as 0.1 eV. The transitions between bands are smeared by 0.1 eV, and their lifetimes, which would smooth peaks and dips, are left out.", "A reflectance is a flat surface's at normal incidence, and the colour is that of its mirror reflection in daylight. They and ε are means over polarisations. The film is free-standing and has that mean ε, and the sunlight is AM1.5G. The sphere is far smaller than the wavelength, and a value for a range is a mean over photon energy.", "These are the figures of the magnetic order that is given, and can change much with that order. The plasma energy and colour can be far off if the moments are false.", "The lowest plasmon is taken as the first energy at which ε₁ rises through zero with an ε₂ under 2, or under 5 if that zero is sharp. The strongest peak of energy loss can lie far higher. Over 8 eV ε₁ often grazes zero, so the plasmon can be many eV wide, and another zero could have counted. Its energy hasn't been tested against measurement."], "caution": "The crystal's structure or ground state is in some doubt; see the notes after the results.", "structure": {"cell": {"a": 4.258, "b": 4.35, "c": 15.688}, "sites": [["Y", "2a", 0, 0, 0], ["Y", "4j", 0.5, 0, 0.1796], ["Sc", "2c", 0.5, 0.5, 0], ["Si", "4j", 0.5, 0, 0.3697]], "relaxed_in": "r²SCAN", "starting_structure": "a calculated one from the Alexandria database"}, "values": {"unscreened_plasma_energy_of_free_electrons_eV": 2.44, "least_unscreened_plasma_energy_over_polarisations_eV": 1.73, "polarisation_of_plasmon_and_onset": "along a", "lowest_plasmon_eV": 14.18, "interband_onset_eV": null, "reflectance_percent": {"450 nm": 43, "550 nm": 49, "633 nm": 50, "650 nm": 50}, "permittivity_at_633_nm": {"ε1": 2.6, "ε2": 20}, "interband_ε2": {"0.5 eV": 28, "0.75 eV": 18, "1 eV": 15, "1.25 eV": 14, "1.5 eV": 18, "2 eV": 19, "3 eV": 9.7, "5 eV": 8.8}, "colour_CIELAB": {"L*": 75, "a*": -1, "b*": 5, "C*": 6}, "sunlight_absorbed_by_an_opaque_piece_percent": 53, "daylight_through_a_10_nm_film_percent": 29, "width_of_hyperbolic_range_eV": 0.0, "absorption_of_a_small_sphere_in_water_um2_per_um3": {"400 to 700 nm": 18, "700 to 1350 nm": 5.5}, "mean_interband_ε2_from_800_to_2500_nm": 17}, "ground_state": {"method": "r²SCAN", "program": "dft", "energy_above_hull_meV_per_atom": 55, "magnetic_order": "ferromagnetic"}, "notes_on_the_results": {"notes": ["The free electrons' plasma energy is 2.44 eV (2.8 along a, 2.7 along b and 1.7 along c). The plasmon is given for light polarised along a, where the crystal conducts best. That polarisation's ε₁ first rises through zero at 0.79 eV, but with an ε₂ of 18 that is too damped to count as a plasmon. The lowest zero that is sharp, or has little loss, is the plasmon at 14.18 eV.", "Up to 8 eV, the mean ε₂ of the transitions between bands has local peaks of 21 at 1.8 eV and 9.7 at 5.2 eV. For light polarised along a, the ε₂ of the transitions between bands is already over 1 at 0.3 eV, the lowest energy that is looked at, so no onset is given. A clear window, in which it stays under 1 just above the plasmon, is looked for only where the plasmon lies under 5 eV.", "At 633 nm, by axis, ε is 3.4 + 15i along a, 3.1 + 14i along b and 1.4 + 30i along c. Depending on the polarisation, it reflects 45% along a, 45% along b and 60% along c, a contrast of 15 points.", "The absorption of a small sphere of it in water has no strong, clear peak between 0.5 and 5 eV, but rises to 44 μm² per μm³ by 5 eV. The sphere's plasmon needs ε₁ near −3.5 and a small ε₂.", "From 1.99 eV to 3.35 eV, ε₁ is negative for one polarisation and positive for another, and that is the widest of several such stretches. But to count as hyperbolic it has to be larger in size than ε₂ in both, and no such range is 0.05 eV wide. Within that stretch it comes nearest at 2.71 eV, where ε is 2.9 + 11i along a, 4.0 + 11i along b and −3.6 + 10i along c.", "The remaining notes are on the crystal's structure and ground state.", "DFT often gives a metal weak moments that the real one lacks, so this one's may not be real."]}, "run_times": {"this_property": ["r²SCAN single point with independent-particle optics (6 atoms, 576 k-points, 89 bands, k·p interpolation between the k-points, spin-polarised): 92 s on 4 vCPUs (AMD EPYC)."]}}